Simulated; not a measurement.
{"formula": "Sc4MgRhGa2", "space_group": "R-3m", "property": "orbital make-up of the electronic states", "method": {"name": "r²SCAN, with Löwdin's projections of the states", "program": "our DFT code", "known_error": "In our tests on 61 crystals, our DFT code and VASP agreed within 0.05 eV on a centre and 1 point on a share nine times in ten, but another choice of orbitals often changes a share by 10 to 60% of itself, and typically moves a centre by 0.1 eV, or by 0.3 for an early metal's d and 0.7 for a metal's p."}, "notes": ["Our DFT code projects the states on free atoms' orbitals, made orthogonal by Löwdin's method, and our own script averages over energy, so counts and shares are approximate.", "A shell's centre is the mean energy of the middle 80% of its filled states, over all its element's atoms, and its marks are the means around their 10% and 90% points. Its count includes its share of the bonds, so a formally empty shell has one too.", "Energies are from the Fermi level, and states are counted down to −12 eV, or −17 for Sc 3d, Ga 4s and Ga 4p. A shell may have gaps between its marks, so its centre is a mean and needn't be a level. Weight in a distant band can pull a mark far out, and the centre too.", "Densities of states are of both spins, and are converged to about 5%, except beside narrow peaks and in dips. Those at the Fermi level are averaged over about 0.1 eV, so beside a steep edge they take in its tail.", "The rest of the states lies in shells that aren't named, such as most elements' outer s, or in no orbital, as between the atoms. Most metals' empty p shells aren't projected on, so their neighbours' counts and shares take in part of that weight.", "The d shell of Sc is wide enough to take in part of the neighbours' states, so its weight in the filled states and at the Fermi level can be too high."], "structure": {"cell": {"a": 4.76, "c": 23.199}, "sites": [["Sc", "6c", 0, 0, 0.1322], ["Sc", "6c", 0, 0, 0.3858], ["Mg", "3a", 0, 0, 0], ["Rh", "3b", 0, 0, 0.5], ["Ga", "6c", 0, 0, 0.2589]], "relaxed_in": "r²SCAN", "starting_structure": "a calculated one from the Alexandria database"}, "values": {"filled_shells": {"Sc 3d": {"electrons_per_atom": 1.9, "centre_eV": -1.9, "lower_mark_eV": -4.5, "upper_mark_eV": -0.3}, "Rh 4d": {"electrons_per_atom": 8.4, "centre_eV": -2.81, "lower_mark_eV": -3.5, "upper_mark_eV": -1.7}, "Ga 4s": {"electrons_per_atom": 1.3, "centre_eV": -6.71, "lower_mark_eV": -7.7, "upper_mark_eV": -3.6}, "Ga 4p": {"electrons_per_atom": 2.9, "centre_eV": -2.36, "lower_mark_eV": -4.2, "upper_mark_eV": -0.8}}, "states_at_the_fermi_level_per_eV_per_atom": 0.47, "mean_states_per_eV_per_atom_in_ranges_from_the_fermi_level": {"−1.5 to 0 eV": 0.55, "−0.3 to 0 eV": 0.51, "0 to 0.3 eV": 0.43, "0 to 1.5 eV": 0.98}, "shares_at_the_fermi_level_percent": {"Sc 3d": 60, "Ga 4p": 14, "Rh 4d": 13, "Ga 4s": 1, "the rest": 11}, "states_at_the_fermi_level_per_eV_per_atom_of_its_element": {"Sc 3d": 0.57, "Rh 4d": 0.5, "Ga 4s": 0.024, "Ga 4p": 0.26}}, "ground_state": {"method": "r²SCAN", "program": "our DFT code", "energy_above_hull_meV_per_atom": 49, "magnetic_order": "none"}, "notes_on_the_results": {"notes": ["Within 1.5 eV of the Fermi level the density of states, per eV and atom and averaged over about 0.1 eV, is highest (1.62) at +1.20 eV. Within 1.5 eV of the Fermi level it is lowest (0.37) at −0.45 eV."]}, "run_times": {"this_property": ["Our DFT code, r²SCAN single point with density of states (8 atoms, 9×9×9 k-mesh, 16×16×16 k-mesh for the density of states): 27 s on 16 vCPUs (AMD EPYC)."]}}